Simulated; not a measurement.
{"formula": "Ba6Pd2O", "space_group": "C2/c", "property": "orbital make-up of the electronic states", "method": {"name": "r²SCAN, with Löwdin's projections of the states", "program": "our DFT code", "known_error": "In our tests on 61 crystals, our DFT code and VASP agreed within 0.05 eV on a centre and 1 point on a share nine times in ten, but another choice of orbitals often changes a share by 10 to 60% of itself, and typically moves a centre by 0.1 eV, or by 0.3 for an early metal's d and 0.7 for a metal's p."}, "notes": ["Our DFT code projects the states on free atoms' orbitals, made orthogonal by Löwdin's method, and our own script averages over energy, so counts and shares are approximate.", "The remaining notes are on the crystal's structure and ground state.", "r²SCAN can give a metal moments that are too large, or that the real one lacks, and can choose the wrong order."], "caution": "Some of these results are doubtful; see the notes after them.", "structure": {"cell": {"a": 14.182, "b": 19.352, "c": 6.574, "beta": 116.15}, "sites": [["Ba", "8f", 0.1099, 0.2474, 0.0833], ["Ba", "8f", 0.1187, 0.096, 0.6543], ["Ba", "8f", 0.1206, 0.4243, 0.5985], ["Pd", "8f", 0.1296, 0.4104, 0.1011], ["O", "4e", 0, 0.8269, 0.25]], "relaxed_in": "r²SCAN", "starting_structure": "a calculated one from the Alexandria database"}, "values": {"filled_shells": null, "shares_at_the_fermi_level_percent": null}, "ground_state": {"method": "r²SCAN", "program": "our DFT code", "energy_above_hull_meV_per_atom": 49, "magnetic_order": "ferromagnetic", "kind_of_order_is_decided_in_this_method": false}, "notes_on_the_results": {"notes": ["A run for this analysis departs from the ground state's: a moment differs by 0.60 μB. So one of the two isn't converged, or they are in different states. For that reason its figures, which follow, don't count as the crystal's values. Filled states per atom, of the shells that this analysis covers, with their centre, and in brackets their mean energies around the 10% and the 90% mark: Ba 5p, 5.9 electrons at −14.28 eV (−14.59 to −13.88); Pd 4d, 9.7 electrons at −2.70 eV (−2.90 to −2.54); O 2p, 5.3 electrons at −3.87 eV (−3.91 to −3.63). Energies are from the Fermi level, and states are counted down to −12 eV, or −17 for Ba 5p. A shell may have gaps between its marks, and a little weight in a distant band can pull either one far out.", "A run for this analysis departs from the ground state's: a moment differs by 0.60 μB. So one of the two isn't converged, or they are in different states. For that reason its figures, which follow, don't count as the crystal's values. States at the Fermi level, per eV and per atom of each element: Ba 5d 0.676, Pd 4d 0.035 and O 2p 0.069. So the states there are 67% Ba 5d, 1% Pd 4d, 1% O 2p and 30% in other orbitals. The d shell of Ba is wide enough to take in part of its neighbours' states, so its share can be too high. All the states, of both spins, per eV and atom: 0.668 at the Fermi level. Below it they average 0.583 over 0.3 eV and 0.461 over 1.5 eV, and above it 0.735 and 1.141. Within 1.5 eV of the Fermi level, and averaged over about 0.1 eV, that density is highest (1.61) at +1.15 eV. It is lowest (0.24) at −1.35 eV.", "The remaining notes are on the crystal's structure and ground state.", "The magnetic order is undecided, since a rougher run with opposed spins, which are slight within the atomic spheres, ended near or below parallel spins and wasn't followed up."]}, "run_times": {"this_property": ["Our DFT code, r²SCAN single point with density of states, 2 runs (18 atoms, 96 k-points, 539-point k-mesh for the density of states, spin-polarised): 13 to 16 min each on 16 vCPUs (AMD EPYC).", "Our DFT code, r²SCAN single point with density of states, 2 runs (18 atoms, 225 k-points, 539-point k-mesh for the density of states, spin-polarised): 31 to 43 min each on 32 vCPUs (Intel Xeon).", "Our DFT code, r²SCAN single point with density of states, with its SCF unconverged, 2 runs (18 atoms, 225 k-points, 539-point k-mesh for the density of states, spin-polarised): 9.3 to 11 min each on 16 vCPUs (AMD EPYC).", "Together these used 53 vCPU-hours.", "Of these, the runs added for the analysis of the shells (methods run: r²SCAN) used 30 vCPU-hours.", "Of these, the runs added for the analysis of the Fermi level (methods run: r²SCAN) used 23 vCPU-hours.", "A calculation may also rest on runs that weren't added for it."]}}